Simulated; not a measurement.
{"film": "amorphous In–Ga–Zn oxide (In:Ga:Zn = 4:2:3)", "defect": "an oxygen vacancy", "method": "Plane-wave PAW DFT in VASP 6.6.1, with the potentials In_d, Ga_d_GW, Zn, O and H, at 450 eV, in a periodic amorphous cell of about 72 metal atoms, made self-consistent at the one k-point (¼, ¼, ¼). Each run begins with a rough one in PBEsol, which in a charged cell gives a BRMIX warning, as it starts from neutral atoms. Every run is a single point at a structure that r²SCAN relaxed in our DFT code, in a cell that a learned potential had quenched. A defect's structure is a minimum from a search about one site. It needn't be the lowest there, nor its charge the stable one. The cell has one defect for about 100 O, and a uniform background cancels any charge. Its O are matched to the perfect film's by the least movement, which also names any vacant site, and a distance from the defect is from the nearest of that site and its H. r²SCAN and LAK are meta-GGAs, and HSE06 is a screened hybrid. A quadrupole coupling, as NMR sees it, is C_Q = eQV_zz/h, where V_zz is the largest principal value in size of the electric field gradient at the nucleus, with the atoms at rest and no spin. η is that tensor's asymmetry, from 0 to 1, and near 1 the sign of C_Q means little. Q is 2.85783 for ²H, −25.58 for ¹⁷O, 772 for ¹¹⁵In, 107 for ⁷¹Ga and 122 for ⁶⁷Zn, in mb (Pyykkö, Mol. Phys. 116, 1328, 2018), the last good to 8%. The cores are frozen, so their polarisation is left out. The atoms described are any H, any hydroxyl's O, the nearest metal to any H on metal and, where electrons are trapped, the nearby metal or pair of metals whose spheres gain most s electrons in r²SCAN. Beside an H, those must also match the metals that hold the electrons in our DFT code. If that leaves no O or no metal, the most changed one is added, which is that within 4 Å whose 1s level the defect moves most, up or down. In, Ga and Zn count as bonded to O within 2.65, 2.35 and 2.5 Å, and to H within 2.45, 2.2 and 2.25, and H to O within 1.3.", "film's_making": "The film is modelled by 6 cubic, periodic and stoichiometric cells of 168 atoms, with no surface and no hydrogen of their own. A learned potential cooled each from a melt, at 10 K/ps from 1,900 to 700 K, at no pressure. 2 more of this film's cells were dropped for beginning to crystallise. r²SCAN relaxed the cells to zero pressure, though a cube keeps a shear stress of about 1 GPa, and aged them: it put a vacancy (neutral, and +2) or a proton at each O, or a hydride beside each metal atom, relaxed, undid that and relaxed again, and kept any form that was over 0.04 eV lower with no O–O or metal–metal bond. A wider search can still find lower ones. A sputtered or ALD film isn't made so, and its structure may differ.", "known_errors": "Against PySCF's r²SCAN with all electrons in 11 small molecules, the gradients at In, Ga and Zn were on average 10 to 12% too small with the usual potentials, and 2 to 4% with semicore ones, which free the next s and p shells. With either they were about 4% too small at O, and 3% too large at H. In four cells of amorphous InGaZnO₄, semicore potentials raised In's by 10%, Ga's by 9% and Zn's by 4%. No value here is corrected for that. In five defects' cells with the usual potentials, a cutoff of 600 eV or four k-points moved an element's in r²SCAN by under 1% on average. No larger cell was tried, and no second code has repeated a film.", "lab_check": "Against seven measured couplings of Zn, Ga and O in crystalline oxides and hydroxides, r²SCAN's median miss was 20%, which misses our bar of 15%, LAK's 20% and HSE06's 18%. r²SCAN's were 20 to 26% too small at three Ga, 43% at the one Zn, and up to 17% too large at three O. With semicore potentials, which we tried afterwards, its median miss was 18%. We found none at In or H, or in a film.", "series": "Quadrupole couplings: oxygen vacancies in amorphous In–Ga–Zn oxide (In:Ga:Zn = 4:2:3)", "cell": {"name": "cell 1, site 87", "atoms_with_no_defect": "In32 Ga16 Zn24 O96", "side_Å": 12.83, "film's_density_g/cm³": 6.04}, "charge": "+2", "metals_about_the_vacant_site_in_the_perfect_film": "In3Ga", "atoms_within_4_Å_of_the_defect_or_described_below,_by_their_numbers_in_this_cell,_xyz_in_Å": "the vacant site: 0.00 0.00 0.00; O 72: 0.13 -1.18 1.08; O 74: 0.60 0.57 -1.84; In 28: 1.30 -1.41 -0.72; In 3: 0.40 2.28 -0.54; In 2: -2.73 -0.15 -0.11; O 101: -1.80 1.72 -1.25; Ga 36: 1.28 -0.93 2.45; O 154: -2.26 0.27 1.85; O 80: -0.45 -2.74 -1.00; O 78: -0.71 2.73 1.12; O 130: 2.41 0.36 1.87; In 19: -1.13 -2.81 1.09; Zn 71: -1.06 1.56 2.70; In 24: -1.34 0.62 -3.03; O 151: 3.25 -0.53 -1.02; O 138: 2.61 2.25 -0.65; O 73: 0.32 0.35 3.48; O 142: -2.80 -0.72 -2.18; O 146: 2.27 -2.79 0.68; O 102: -2.89 -2.31 0.02; In 5: 2.74 1.10 -2.47; O 85: 1.70 -2.35 -2.60; In 23: 3.87 0.82 0.54", "nuclei": [{"nucleus": "¹⁷O of atom 74", "is": "the most changed O within 4 Å", "neighbours_(and_how_many_O_each_metal_has)": "In at 2.16 Å (5 O), In at 2.27 Å (5 O), In at 2.29 Å (6 O), In at 2.38 Å (6 O)", "from_the_defect_Å": 2.02, "in_the_perfect_film": "In at 2.12 Å (5 O), In at 2.16 Å (6 O), In at 2.25 Å (6 O), In at 2.37 Å (6 O)", "moved_from_there_Å": 1.27, "in_the_perfect_film_in_r²SCAN": {"C_Q_MHz": -1.9, "η": 0.61}, "C_Q_MHz": {"r²SCAN": 1.47, "LAK": 1.38, "HSE06": 1.56}, "η": {"r²SCAN": 0.12, "LAK": 0.06, "HSE06": 0.12}}, {"nucleus": "¹¹⁵In of atom 3", "is": "the most changed metal within 4 Å", "neighbours": "O at 2.05, 2.16, 2.16, 2.21 and 2.38 Å; nearest metal Zn at 3.19 Å", "from_the_defect_Å": 2.38, "in_the_perfect_film": "O at 2.10, 2.16, 2.20, 2.20, 2.32 and 2.39 Å; nearest metal Zn at 3.23 Å", "moved_from_there_Å": 0.06, "in_the_perfect_film_in_r²SCAN": {"C_Q_MHz": -224, "η": 0.54}, "C_Q_MHz": {"r²SCAN": -277, "LAK": -272, "HSE06": -295}, "η": {"r²SCAN": 0.92, "LAK": 0.91, "HSE06": 0.91}}], "other_atoms_within_4_Å": {"columns": "the atom (and its neighbours), its distance from the defect in Å, C_Q in MHz in the perfect film in r²SCAN, the same here in r²SCAN, LAK and HSE06, and η here in r²SCAN", "rows": ["O 72 (In2Ga, was InGa2) 1.60 5.78 5.00 4.81 5.13 0.19", "In 28 (6 O, was 5 O) 2.05 115 -171 -169 -180 0.97", "In 2 (5 O, was 6 O) 2.74 -211 354 349 372 0.56", "O 101 (In3Ga) 2.79 -2.67 -2.67 -2.49 -2.82 0.49", "Ga 36 (4 O, was 5 O) 2.92 -18.2 -14.1 -14.3 -14.7 0.90", "O 154 (InGaZn, was InGa2Zn) 2.93 3.85 6.70 6.37 6.87 0.30", "O 80 (In3Zn) 2.95 2.86 -1.59 -1.43 -1.77 0.84", "O 78 (InGaZn) 3.04 6.65 7.24 6.90 7.47 0.35", "O 130 (In2Ga) 3.07 4.26 4.44 4.05 4.72 0.56", "In 19 (5 O) 3.22 -130 -210 -209 -224 0.36", "Zn 71 (4 O, was 5 O) 3.30 -10.0 21.1 21.6 21.2 0.21", "In 24 (5 O) 3.37 -204 -254 -252 -272 0.39", "O 151 (In3Zn) 3.45 -2.12 -2.19 -2.12 -2.23 0.39", "O 138 (In3Zn) 3.51 -1.84 -1.47 -1.52 -1.46 0.37", "O 73 (InGaZn2) 3.52 -2.00 -2.82 -2.74 -2.83 0.52", "O 142 (In3Zn) 3.62 1.92 -1.86 -1.75 -1.93 0.69", "O 146 (In2Zn) 3.66 6.14 4.55 4.28 4.72 0.50", "O 102 (In4) 3.70 -1.95 -2.05 -2.00 -2.09 0.44", "In 5 (6 O) 3.85 160 -159 -157 -168 0.70", "O 85 (InZn3) 3.90 -2.37 -2.13 -2.11 -2.10 0.11", "In 23 (6 O) 3.99 -66 -129 -128 -135 0.89"]}, "run_times": ["r²SCAN ground state, with core levels and field gradients, in VASP, 2 runs (167 to 168 atoms): 425 to 719 s each on 16 vCPUs (AMD EPYC, Intel Xeon).", "LAK ground state, with core levels and field gradients, in VASP (167 atoms): 1,104 s on 16 vCPUs (AMD EPYC).", "HSE06 ground state, with core levels and field gradients, in VASP (167 atoms): 4,451 s on 16 vCPUs (AMD EPYC)."]}